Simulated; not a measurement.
{"formula": "VOCl3", "space_group": "Pnma", "property": "orbital make-up of the electronic states", "method": {"name": "r²SCAN+rVV10, with Löwdin's projections of the states", "program": "our DFT code", "known_error": "In our tests on 61 crystals, our DFT code and VASP agreed within 0.05 eV on a centre and 1 point on a share nine times in ten, but another choice of orbitals often changes a share by 10 to 60% of itself, and typically moves a centre by 0.1 eV, or by 0.3 for an early metal's d and 0.7 for a metal's p."}, "notes": ["Our DFT code projects the states on free atoms' orbitals, made orthogonal by Löwdin's method, and our own script averages over energy, so counts and shares are approximate.", "A shell's centre is the mean energy of the middle 80% of its filled states, over all its element's atoms, and its marks are the means around their 10% and 90% points. Its count includes its share of the bonds, so a formally empty shell has one too.", "What a shell has below the lowest energy that is counted, as in the 2s bands of N, O and F, is left out, so its count can be short.", "Energies are from the valence-band top, and states are counted down to −12 eV. A shell may have gaps between its marks, so its centre is a mean and needn't be a level. Weight in a distant band can pull a mark far out, and the centre too.", "The shares of the highest filled and the lowest empty state are means over any states that are degenerate with them. Those within 0.3 eV can differ, since a flatter band nearby can outweigh that state.", "The rest of the states lies in shells that aren't named, such as most elements' outer s, or in no orbital, as between the atoms. Most metals' empty p shells aren't projected on, so their neighbours' counts and shares take in part of that weight.", "The remaining notes are on the crystal's structure and ground state.", "In a crystal of molecules, the gap in r²SCAN+rVV10 was typically 35 to 45% narrower than by G₀W₀ in our tests."], "values": {"filled_shells": {"V 3d": {"electrons_per_atom": 3.2, "centre_eV": -2.62, "lower_mark_eV": -3.2, "upper_mark_eV": -1.7}, "O 2p": {"electrons_per_atom": 4.4, "centre_eV": -2.36, "lower_mark_eV": -3.1, "upper_mark_eV": -0.6}, "Cl 3p": {"electrons_per_atom": 5.3, "centre_eV": -1.46, "lower_mark_eV": -2.9, "upper_mark_eV": -0.3}}, "shares_within_0.3_eV_of_the_valence_band_top_percent": {"Cl 3p": 87, "O 2p": 11, "V 3d": 1}, "shares_within_0.3_eV_of_the_conduction_band_bottom_percent": {"V 3d": 68, "Cl 3p": 25, "O 2p": 4, "the rest": 3}, "shares_of_the_highest_filled_state_percent": {"Cl 3p": 85, "O 2p": 14}, "shares_of_the_lowest_empty_state_percent": {"V 3d": 72, "Cl 3p": 21, "O 2p": 3, "the rest": 3}}, "structure": {"cell": {"a": 4.828, "b": 9.109, "c": 11.241}, "sites": [["V", "4c", 0.1331, 0.25, 0.0448], ["O", "4c", 0.3094, 0.25, 0.4513], ["Cl", "4c", 0.2557, 0.25, 0.8623], ["Cl", "8d", 0.2294, 0.5555, 0.6327]], "relaxed_in": "r²SCAN+rVV10", "starting_structure": "a calculated one from the Materials Project"}, "ground_state": {"method": "r²SCAN+rVV10", "program": "our DFT code", "energy_above_hull_meV_per_atom": 7, "magnetic_order": "none"}, "notes_on_the_results": {"notes": ["The remaining notes are on the crystal's structure and ground state.", "The crystal lies 7 meV per atom above another structure of this formula, one built by analogy with a form of NbOCl₃, in space group P-42_1m."]}, "run_times": {"this_property": ["Our DFT code, r²SCAN+rVV10 single point with density of states (20 atoms, 45 k-points, 360-point k-mesh for the density of states): 35 s on 16 vCPUs (AMD EPYC)."]}}